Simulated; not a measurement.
{"step": "O–H → H on another O, sought towards the channel's middle, in a cell of charge +1", "site": "one of the stack's own O atoms", "place": "2.7 Å into the amorphous InGaZn₄O₇ from interface 1, amorphous InGaZn₄O₇ under amorphous HfO₂", "stack": "amorphous HfO₂ on amorphous InGaZn₄O₇", "series": ["a proton's hop in amorphous InGaZn₄O₇, towards the channel's middle, in a stack of amorphous HfO₂ on amorphous InGaZn₄O₇, by its depth at interface 1, amorphous InGaZn₄O₇ under amorphous HfO₂"], "model": "The clean cell has 263 atoms and is 11.0 × 11.0 Å in the plane. It repeats 14 Å of amorphous InGaZn₄O₇ and 12 Å of amorphous HfO₂, with no vacuum. The periodic stack has 14 Å of amorphous InGaZn₄O₇ and 12 Å of amorphous HfO₂, with two abrupt interfaces and no hydrogen. Both glasses were melted and quenched together, with walls to keep their cations from mixing, on the learned potential NEP89, and then annealed on the learned potential PET-MAD, while a restraint kept the layers from polarising along the normal. This one was chosen from 10 that r²SCAN relaxed, by their energies, gaps, built-in fields and odd coordinations. r²SCAN aged it by keeping whichever of 560 local disturbances lowered it, and relaxed its atoms and its period at a fixed area. It is one model of many possible local structures.", "method": "Plane-wave PAW DFT in our DFT code, with waves that fade out about a cutoff of 510 eV and end at 561, the one k-point (¼, ¼, ¼) and 0.01 eV of Gaussian smearing. A model of springs sketched routes for this step, with its possible partners and the sides from which they meet. PET-MAD and another learned potential followed those, and proposed 2 routes. The meta-GGA r²SCAN took a single point at each one's top, and relaxed the ends of each, with all atoms free in a fixed lattice. It ran a climbing-image nudged elastic band of five inner images on 1 of them. The screened hybrid HSE06 then relaxed that route's ends and band again. The values in the double range-separated hybrid HISS are single points on HSE06's structures. A charge's periodic images are removed by this study's own solution of Komsa and Pasquarello's model for layered dielectrics. A band edge is the bulk's in the same functional, lined up by the potential in its layer. Every functional's start, top and end were solved with a search for lower electronic states. This is one step at one site of one model, and another mechanism can be lower. The energies have no vibrations, tunnelling or temperature.", "known_errors": "Against 10 measured activation energies of H₂'s reaction with dangling bonds and of the H's loss, with zero-point terms, HSE06 was 0.35 eV off on average (16% of their size). That missed our marks, but beat predicting no change between like cases. The others' mean misses were: HISS 0.36 eV (17%), r²SCAN 0.39 eV (18%). At the Si and Ge of a channel, its barriers counted from H₂ in the gas were on average 0.33 eV too low (21%), and its energies to free an H atom 0.48 eV too high (18%). Some of the measured barriers count from H₂ dissolved in the oxide, which could move that first error by 0.1 eV (6%) either way. Those are all in Si, SiGe, SiC or SiO₂, and no other material's, passivant's or step's energy was checked. In 162 cases drawn at random, a wider search from another seed found a top over 0.1 eV lower in r²SCAN for 11, by up to 1.05 eV (65% of its barrier). In 124 cases, VASP's r²SCAN barrier on the same structures differed by 0.01 eV on average (0.9%).", "conventions": "The reaction energy is the end's less the start's. Each is this route's own local minimum, with the reactants or the products side by side, and their lowest form can lie well under it. Atoms keep their numbers in the clean stack, but for added ones and the site's own H, which follow those, and z runs across the layers. Each near atom is given in one periodic image, so a bond may cross the cell's edge. An IAO charge is an atom's charge in our DFT code's intrinsic atomic orbitals. This thin cell's gap is wider than the bulk's, so it can hold a carrier on atoms that it would leave in a thick layer.", "bonds_in_HSE06": {"broken": ["Zn35–O98", "O84–H264"], "formed": ["Zn35–O84", "Zn50–O98", "O76–H264"]}, "barrier_eV": {"HSE06": 0.4, "HISS": 0.44, "r²SCAN": 0.37}, "reverse_barrier_eV": {"HSE06": 0.31, "HISS": 0.39, "r²SCAN": 0.33}, "reaction_energy_eV": {"HSE06": 0.08, "HISS": 0.05, "r²SCAN": 0.05}, "agreement_of_the_functionals": {"spread_of_the_barrier": "0.07 eV, or 18% of HSE06's barrier", "all_give_the_reaction_energy_one_sign": true}, "paths": {"HSE06": {"distance_along_it_angstrom": [0.0, 0.59, 1.15, 1.92, 2.49, 3.32, 4.1], "uncorrected_energy_eV": [0.0, 0.13, 0.41, 0.2, 0.34, 0.12, 0.08], "lengths_angstrom": {"Zn35–O84": [2.92, 2.55, 2.21, 1.98, 1.94, 1.94, 1.94], "Zn35–O98": [2.14, 2.41, 2.75, 3.29, 3.23, 3.12, 3.09], "Zn50–O98": [2.52, 2.32, 2.28, 2.23, 2.22, 2.24, 2.19], "O76–H264": [1.6, 1.47, 1.12, 0.99, 0.97, 0.96, 0.96], "O84–H264": [0.99, 1.01, 1.26, 1.58, 1.79, 2.54, 2.79]}}, "r²SCAN": {"distance_along_it_angstrom": [0.0, 0.59, 1.18, 1.89, 2.34, 3.15, 3.81], "uncorrected_energy_eV": [0.0, 0.11, 0.39, 0.19, 0.24, 0.17, 0.05], "lengths_angstrom": {"Zn35–O84": [2.91, 2.57, 2.21, 1.98, 1.94, 1.94, 1.94], "Zn35–O98": [2.13, 2.39, 2.74, 3.24, 3.27, 3.15, 3.09], "Zn50–O98": [2.51, 2.32, 2.27, 2.21, 2.2, 2.21, 2.2], "O76–H264": [1.61, 1.49, 1.13, 1.0, 0.98, 0.97, 0.97], "O84–H264": [0.99, 1.01, 1.26, 1.57, 1.69, 2.3, 2.79]}}}, "hydrogen's_vibrations_in_r²SCAN": {"moving_atoms_with_all_others_held": ["H264"], "harmonic_modes_per_cm": {"start": [805, 1133, 3079], "top": [810, 1019, 1508], "end": [677, 827, 3578]}, "note": "The top's unstable mode needs atoms that are held here, so it isn't among these, and the top's zero-point term keeps a mode too many.", "zero_point_energy_to_add_eV": {"barrier": {"H": -0.104, "D": -0.074}, "reverse_barrier": {"H": -0.108, "D": -0.077}, "reaction_energy": {"H": 0.004, "D": 0.003}}}, "rates": {"about": "Estimates as (kT/h) exp(−barrier/kT), with any zero-point term above, and with no entropy or tunnelling. They are for atoms that already lie as at that end, so the supply of a reactant isn't in them. A barrier under 0.15 eV has none, nor has a path with no top between its ends, or an end that is held or that lies over a dip. The isotope ratio is from the harmonic partition functions of the modes above. An error of 0.1 eV is a factor of 18 at 125 °C, and of 6 at 400 °C.", "forward at 125 °C": {"log10_per_second": {"HSE06": 9.2, "HISS": 8.7, "r²SCAN": 9.6}, "spread_in_decades": 0.9, "rate_over_that_with_D_for_every_moving_H": 2.4}, "forward at 400 °C": {"log10_per_second": {"HSE06": 10.9, "HISS": 10.6, "r²SCAN": 11.2}, "spread_in_decades": 0.6, "rate_over_that_with_D_for_every_moving_H": 1.6}, "reverse at 125 °C": {"log10_per_second": {"HSE06": 10.4, "HISS": 9.3, "r²SCAN": 10.1}, "spread_in_decades": 1.1, "rate_over_that_with_D_for_every_moving_H": 2.6}, "reverse at 400 °C": {"log10_per_second": {"HSE06": 11.6, "HISS": 11.0, "r²SCAN": 11.5}, "spread_in_decades": 0.6, "rate_over_that_with_D_for_every_moving_H": 1.7}}, "electrons_in_HSE06": {"gap of amorphous InGaZn₄O₇, eV": 2.47, "start": {"iao_charges": {"H264": 0.35, "O76": -1.11, "O84": -0.96}}, "top": {"iao_charges": {"H264": 0.33, "O76": -0.99, "O84": -1.08}}, "end": {"iao_charges": {"H264": 0.38, "O76": -0.89, "O84": -1.19}}}, "ends_in_HSE06": {"start": [{"atom": "H264", "bonds_angstrom": {"O84": 0.987}}, {"atom": "O76", "bonds_angstrom": {"Ga11": 1.826, "Zn39": 1.997, "Zn35": 2.052}, "bond_angles_degrees": [84.9, 105.7, 156.9]}, {"atom": "O84", "bonds_angstrom": {"H264": 0.987, "Ga7": 1.941, "Zn31": 2.041, "Zn24": 2.047}, "bond_angles_degrees": [92.3, 102.9, 106.9, 107.1, 115.4, 127.7]}], "end": [{"atom": "H264", "bonds_angstrom": {"O76": 0.964}}, {"atom": "O76", "bonds_angstrom": {"H264": 0.964, "Ga11": 1.888, "Zn39": 2.133, "Zn35": 2.17}, "bond_angles_degrees": [96.6, 98.4, 105.5, 114.9, 115.3, 126.6]}, {"atom": "O84", "bonds_angstrom": {"Ga7": 1.869, "Zn35": 1.943, "Zn24": 2.009, "Zn31": 2.031}, "bond_angles_degrees": [89.9, 91.5, 98.1, 106.8, 128.7, 146.6]}]}, "near_atoms_in_HSE06_angstrom": {"start": {"H264": [0.16, 0.33, 0.44], "O76": [0.17, -0.9, -0.59], "O84": [-0.27, 1.04, 0.97], "Zn35": [-0.06, -1.86, 1.21], "Zn39": [0.97, 0.39, -1.9], "Ga7": [-0.52, 2.56, -0.21], "Zn31": [-2.27, 0.62, 0.98], "O118": [-0.02, 2.05, -1.88], "Ga11": [0.53, -2.56, -1.25], "O68": [2.53, 1.02, 1.49], "Zn24": [0.85, 1.82, 2.49], "O220": [1.34, -1.89, 2.42], "O95": [-3.35, -0.53, -0.19], "O101": [-2.32, 2.52, 0.31], "Zn62": [-2.54, -2.34, -0.12], "O98": [-0.56, -3.48, -0.09], "O230": [0.75, 3.65, 0.48], "O143": [2.3, -2.85, -0.79], "O89": [0.68, -0.6, -3.62], "O201": [-2.53, 0.5, 2.9], "O236": [0.18, 0.62, 3.98], "O86": [0.29, -3.23, -2.92], "O78": [-1.15, 3.01, 3.23], "Zn50": [-1.83, -4.18, 1.96]}, "top, those over 0.1 Å from the start": {"H264": [0.0, 0.0, 0.0], "O76": [0.15, -0.84, -0.72], "O84": [-0.31, 0.8, 0.92], "Zn35": [-0.14, -1.32, 1.48], "Zn39": [1.03, 0.44, -2.03], "Ga7": [-0.51, 2.41, -0.16], "Ga11": [0.52, -2.61, -1.07], "O98": [-0.65, -3.54, -0.05], "O230": [0.71, 3.55, 0.53], "O86": [0.3, -3.22, -2.8], "Zn50": [-1.69, -4.12, 1.89]}, "end, those over 0.1 Å from the start": {"H264": [-0.85, -0.7, -1.11], "O76": [0.03, -0.95, -0.83], "O84": [-0.33, 0.91, 1.11], "Zn35": [-0.06, -1.0, 1.34], "Zn39": [1.08, 0.47, -2.02], "Ga7": [-0.48, 2.33, -0.1], "Zn31": [-2.35, 0.67, 1.08], "O118": [-0.14, 1.92, -1.84], "Ga11": [0.49, -2.75, -1.13], "O220": [1.31, -1.79, 2.37], "O98": [-0.69, -3.65, -0.13], "O230": [0.78, 3.52, 0.47], "O201": [-2.57, 0.51, 3.0], "Zn50": [-1.59, -4.1, 1.82]}}, "run_times": ["r²SCAN relaxation in our DFT code (263 atoms): 108 s on 16 vCPUs (AMD EPYC).", "r²SCAN single point with a search for lower states in our DFT code, 4 runs (263 to 264 atoms): 173 to 315 s each on 32 vCPUs (AMD EPYC).", "sketches of the reaction's routes from a model of springs: 6 s on 2 vCPUs (AMD EPYC).", "searches for saddles and their ends with a learned potential, and not DFT (264 atoms): 16 s on one shared H100.", "r²SCAN single point in our DFT code, 2 runs (264 atoms): 98 to 119 s each on 16 vCPUs (AMD EPYC).", "r²SCAN relaxation of a reaction's end in our DFT code, 4 runs (264 atoms): 229 to 524 s each on 16 vCPUs (AMD EPYC).", "search of the reaction's routes with the learned potential PET-MAD (264 atoms): 648 s on 16 vCPUs (AMD EPYC).", "r²SCAN elastic band in our DFT code (264 atoms): 792 s on 32 vCPUs (AMD EPYC).", "HSE06 relaxation in our DFT code (263 atoms): 42 s on one H200.", "HSE06 single point with a search for lower states in our DFT code (263 atoms): 1,211 s on 32 vCPUs (AMD EPYC).", "HSE06 relaxation of a reaction's end in our DFT code (264 atoms): 29 s on one H100.", "HSE06 relaxation of a reaction's end in our DFT code (264 atoms): 26 s on one H200.", "HSE06 elastic band in our DFT code (264 atoms): 140 s on one H200.", "HSE06 single point with a search for lower states in our DFT code, 2 runs (264 atoms): 63 to 64 s each on one H100.", "HSE06 single point with a search for lower states in our DFT code (264 atoms): 65 s on one H200.", "HISS single point with a search for lower states in our DFT code, 2 runs (264 atoms): 90 to 95 s each on one H100.", "HISS single point with a search for lower states in our DFT code (263 atoms): 1,617 s on 32 vCPUs (AMD EPYC).", "HISS single point with a search for lower states in our DFT code (264 atoms): 80 s on one H200.", "r²SCAN displacements of hydrogen in our DFT code, 3 runs (264 atoms): 369 to 421 s each on 16 vCPUs (AMD EPYC)."]}